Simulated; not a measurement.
{"formula": "Cu2VBr6", "space_group": "C2/c", "property": "Bader charges", "method": {"name": "r²SCAN+U+rVV10 (U = 1 eV on V), with Bader's analysis of the density", "program": "our DFT code", "known_error": "In our tests on over 100 crystals, our DFT code's and VASP's mean charges of an element differed by 0.01 e in the median, and by about 0.3 e at most, in perchlorates, where our DFT code's match a calculation with all the electrons."}, "notes": ["Sites are numbered by element in the order of the structure's list, and are given only where an element's atoms differ by 0.05 e or more.", "A Bader charge is not an oxidation state: in a salt it's usually smaller, and in an alloy it also counts how the atoms share the space.", "Our own script averages the atoms' charges, and gives any maximum of the density on a bond between two like atoms of a non-metal or metalloid to those atoms.", "Electrons between the atoms, as in an electride, count as an atom's unless the density has a maximum there.", "The remaining notes are on the crystal's structure and ground state.", "r²SCAN binds monovalent Cu in halides too weakly against divalent Cu and the metal, by 0.3 to 0.5 eV for each Cu atom in our tests against measurement. So it makes the real CuCl, CuBr and CuI unstable, and halides with less Cu too stable.", "r²SCAN+U+rVV10 can choose the wrong magnetic order, or give one to a crystal that really has none."], "caution": "The crystal's structure or ground state is in some doubt; see the notes after the results.", "structure": {"cell": {"a": 12.655, "b": 12.115, "c": 6.35, "beta": 104.09}, "sites": [["Cu", "8f", 0.0747, 0.0942, 0.1377], ["V", "4e", 0, 0.4171, 0.25], ["Br", "8f", 0.1202, 0.4336, 0.6266], ["Br", "8f", 0.1274, 0.2797, 0.1371], ["Br", "8f", 0.1161, 0.0893, 0.5733]], "relaxed_in": "r²SCAN+U+rVV10 (U = 1 eV on V)", "starting_structure": "a calculated one from the Alexandria database"}, "values": {"mean_charges_e": {"Cu": 0.67, "V": 1.63, "Br": -0.49}, "charges_of_unlike_sites_e": {"Br1": -0.55, "Br2": -0.5, "Br3": -0.43}, "mean_basin_volumes_Å3": {"Cu": 14.0, "V": 10.3, "Br": 33.0}}, "ground_state": {"method": "r²SCAN+U+rVV10", "program": "our DFT code", "energy_above_hull_meV_per_atom": 54, "magnetic_order": "ferrimagnetic", "kind_of_order_is_decided_in_this_method": false}, "notes_on_the_results": {"notes": ["The remaining notes are on the crystal's structure and ground state.", "The crystal's relaxation moved far from the starting structure.", "The magnetic order is undecided, since the lowest states are too close to rank with confidence.", "The gap depends on the order: in r²SCAN+U+rVV10 and on the same k-points, another state, with opposed spins and no net moment, has a gap of 0.23 eV.", "The crystal comes out as a metal with its U, which suits insulators: a U favours moments, and an order of charges or orbitals that would open a gap can be missed."]}, "run_times": {"this_property": ["Our DFT code, r²SCAN+U+rVV10 single point with Bader charges (18 atoms, 224 k-points, spin-polarised): 1.9 min on 16 vCPUs (Intel Xeon)."]}}